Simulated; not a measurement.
{"formula": "LaRuPt", "space_group": "Fd-3m", "property": "random alloy", "of": {"alloy": "La(Ru1-xPtx)2", "x": 0.5}, "method": {"name": "r²SCAN on a special quasirandom cell of 48 atoms, at 0 K and without the entropy of mixing", "program": "The DFT code, and icet 4.0 for the arrangement", "known_error": "We have no test on such alloys, and in our tests on eight alloys of two metals, the mixing energy missed the measured or fitted one by 17 meV per atom on average, and by 48 in Cu–Au."}, "notes": ["In our tests on metals, r²SCAN made strong magnets' moments 14% too large on average, and gave moments to many that have no magnetic order, which can also shift a mixing energy.", "Spin–orbit coupling is left out, though it is strong on Ru, and can change or remove the moments, and with them the order and any gap.", "The distances are means over each shared site's 6 nearest atoms.", "The formation energy is relative to double hcp La, fcc Pt and hcp Ru."], "values": {"mixing_energy_meV_per_atom": -54.2, "interaction_parameter_eV_per_shared_site": -0.325, "formation_energy_eV_per_atom": -0.683, "net_spin_moment_μB_per_atom": null, "mean_sizes_of_spin_moments_in_atomic_spheres_μB": {"Ru": 0.24}, "density_g_per_cm3": 12.44, "volume_Å3_per_atom": 19.36, "volume_above_vegards_law_percent": -0.4, "mean_nearest_neighbour_distances_Å": {"Ru–Ru": 2.69, "Ru–Pt": 2.75, "Pt–Pt": 2.77}}, "structure": {"origin_choice": 2, "cell": {"a": 7.746}, "sites": [["La", "8a", 0.125, 0.125, 0.125], [{"Ru": 0.5, "Pt": 0.5}, "16d", 0.5, 0.5, 0.5]], "relaxed_in": "r²SCAN", "starting_structure": "one between the relaxed LaRu2 and LaPt2, both begun in the structure of LaRu2, which is a measured one from the Crystallography Open Database"}, "ground_state": {"method": "r²SCAN", "program": "dft", "energy_above_hull_meV_per_atom": 166}, "notes_on_the_results": {"notes": ["By a learned potential, LaRu2 would distort in this structure and gain 2 meV per atom. Its energy and volume leave that out, while the alloy's cell was free to distort, so the mixing energy may be too low, and the departure from Vegard's law may be the distortion's.", "Among measured and predicted phases the hull is of LaPt (Cmcm) and Ru, and lies 220 meV per atom below the end members in this structure, from which the mixing energy is taken.", "The mixing energy takes the end members on the cell's own k-points, and would be −54.3 meV per atom with them on their usual meshes. In our tests on small cells of metals, the k-points left errors of up to 4 meV per atom in the mixing energy.", "The cell's spins were started in the antiferromagnetic order that was found for LaRu2. No other start was tried, so a lower state may exist, and a real alloy's spins may be disordered. The mixing energy is taken from each end member's own lowest state, which for LaPt2 has no moments.", "Of its spins, 1 of the 11 on Ru ended reversed.", "The cell's net moment of 0.07 μB per atom doesn't count as a value, since it depends on how this one arrangement shares the atoms between the two directions of spin.", "The structure is the supercell's average, in LaRu2's symmetry, and the atoms lie up to 0.13 Å from its sites. A learned potential took the relaxation's first steps, and DFT finished it."]}, "run_times": {"this_property": ["r²SCAN single point, 12 runs: from 5 s (6 atoms, 7×7×7 k-mesh, light settings) to 53 s (12 atoms, 216 k-points, spin-polarised, light settings) on 4 vCPUs, summing to 3.2 min.", "r²SCAN single point, 3 runs (12 atoms, spin-polarised): from 8 s (256 k-points, light settings) to 23 s (512 k-points) on 16 vCPUs (AMD EPYC), summing to 44 s.", "r²SCAN relaxation, 2 runs (6 atoms, 7×7×7 k-mesh, spin-polarised): 11 s (4 steps) and 13 s (5 steps) on 4 vCPUs (AMD EPYC).", "r²SCAN relaxation (12 atoms, 512 k-points, spin-polarised, 9 steps): 58 s on 16 vCPUs (AMD EPYC).", "r²SCAN single point with band energies (12 atoms, 512 k-points, bands at 98 k-points, spin-polarised): 36 s on 16 vCPUs (AMD EPYC).", "The learned potential PET-MAD, first guess at the structure, which DFT may not use (6 atoms): 14 s on 4 vCPUs (AMD EPYC).", "r²SCAN single point, 7 runs (6 atoms): from 7 s (7×7×7 k-mesh, light settings) to 12 s (10×10×10 k-mesh) on 4 vCPUs (Intel Xeon), summing to 72 s.", "r²SCAN single point, 2 runs (spin-polarised): 42 s (12 atoms, 500 k-points) and 12 min (48 atoms, 5×5×5 k-mesh) on 16 vCPUs (Intel Xeon).", "r²SCAN relaxation, 2 runs (6 atoms): 9 s (5×5×5 k-mesh, 5 steps) and 10 s (7×7×7 k-mesh, 4 steps) on 4 vCPUs (Intel Xeon).", "r²SCAN relaxation, 2 runs (48 atoms, 60 k-points, spin-polarised, 6 steps): 14 to 18 min each on 16 vCPUs.", "r²SCAN single point with band energies, 4 runs (6 atoms, 7×7×7 k-mesh): from 10 s (bands at 38 k-points) to 28 s (bands at 72 k-points) on 4 vCPUs (Intel Xeon), summing to 76 s.", "The learned potential PET-OMat, relaxations of the shaken end members, with the choice of their supercell (48 atoms): 38 s on 4 vCPUs (Intel Xeon).", "icet and the learned potential PET-OMat, search for a special quasirandom structure, and its relaxation to start DFT from (48 atoms): 21 s on 4 vCPUs (Intel Xeon).", "Together these used 13 vCPU-hours.", "Its runs, timed or not, include those on its pure end members."]}}